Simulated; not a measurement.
{"formula": "CaBeB2O5", "space_group": "P2_1/c", "property": "Bader charges", "method": {"name": "r²SCAN, with Bader's analysis of the density", "program": "our DFT code", "known_error": "In our tests on over 100 crystals, our DFT code's and VASP's mean charges of an element differed by 0.01 e in the median, and by about 0.3 e at most, in perchlorates, where our DFT code's match a calculation with all the electrons."}, "notes": ["Sites are numbered by element in the order of the structure's list, and are given only where an element's atoms differ by 0.05 e or more.", "A Bader charge is not an oxidation state: in a salt it's usually smaller, and in an alloy it also counts how the atoms share the space.", "Our own script averages the atoms' charges, and gives any maximum of the density on a bond between two like atoms of a non-metal or metalloid to those atoms.", "The remaining notes are on the crystal's structure and ground state.", "The gap in r²SCAN is typically 20 to 30% too narrow, by our tests."], "structure": {"cell": {"a": 5.183, "b": 3.73, "c": 17.171, "beta": 99.62}, "sites": [["Ca", "4e", 0.225, 0.1298, 0.4268], ["Be", "4e", 0.1055, 0.2498, 0.2109], ["B", "4e", 0.2955, 0.5187, 0.5954], ["B", "4e", 0.4032, 0.7336, 0.7874], ["O", "4e", 0.0753, 0.0854, 0.1236], ["O", "4e", 0.16, 0.5358, 0.783], ["O", "4e", 0.2886, 0.7326, 0.5316], ["O", "4e", 0.372, 0.0047, 0.7234], ["O", "4e", 0.4585, 0.6042, 0.3672]], "relaxed_in": "r²SCAN", "starting_structure": "a measured one from the Crystallography Open Database"}, "values": {"mean_charges_e": {"Ca": 1.65, "Be": 1.75, "B": 2.42, "O": -1.65}, "charges_of_unlike_sites_e": {"O1": -1.66, "O2": -1.68, "O3": -1.61, "O4": -1.66, "O5": -1.64}, "mean_basin_volumes_Å3": {"Ca": 11.9, "Be": 1.3, "B": 1.3, "O": 13.2}}, "ground_state": {"method": "r²SCAN", "program": "our DFT code", "energy_above_hull_meV_per_atom": 0, "magnetic_order": "none"}, "run_times": {"this_property": ["Our DFT code, r²SCAN single point with Bader charges (36 atoms, 120 k-points): 26 s on 16 vCPUs (AMD EPYC)."]}}